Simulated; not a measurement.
{"formula": "InAlSb2", "space_group": "R3m", "property": "point defect", "of": {"defect": "Sn on In's site"}, "method": {"name": "r²SCAN+rVV10 supercell at one k-point, searched from several starting structures in PBEsol, corrected for its size, and set against HSE06's band edges", "program": "VASP 6.6.1, with our DFT code for the band edges and the permittivity, and pydefect 0.10.1 for the correction", "known_error": "Twenty donors' levels were 0.15 eV from measured ones on average, but the seven deeper than 0.1 eV were 0.4 off and the worst 1.4; formation energies were 0.5 eV off for Schottky and Frenkel pairs, nearly all in halides, and a like calculation of neutral oxygen vacancies was 0.8 eV off."}, "notes": ["Charges from +1 to −3 were calculated, in a supercell of 48 atoms whose images lie 11.9 Å apart. There, at one mean-value k-point, away from Γ, VASP relaxed 22 defect structures with PBEsol, and then, with r²SCAN+rVV10, the best at each charge that the defect held. A relaxation stops, often at its first step in the second functional, once it is predicted to gain under 4 meV more in the first or 8 meV in the second, and that gain is counted. One that runs out of steps may have up to 50 meV left. The size correction (after Kumagai and Oba) uses a static permittivity of 13.6 to 13.7 by axis.", "The remaining notes are on the crystal's structure and ground state.", "Without spin–orbit coupling, a narrow gap in r²SCAN+rVV10 of a compound of Sb, Te, Hg or Tl can be too wide as well as too narrow.", "With spin–orbit coupling a gap in r²SCAN+rVV10 is usually too narrow, so it needn't be nearer the real one than the gap without."], "caution": "Some of these results are doubtful; see the notes after them.", "structure": {"cell": {"a": 4.48, "c": 21.959}, "sites": [["In", "3a", 0, 0, 0], ["Al", "3a", 0, 0, 0.4989], ["Sb", "3a", 0, 0, 0.1285], ["Sb", "3a", 0, 0, 0.6199]], "relaxed_in": "r²SCAN+rVV10", "starting_structure": "a calculated one from the Alexandria database"}, "values": {"host_band_gap_eV": 1.16, "stable_charges": [1, 0], "further_charges_may_be_stable": true, "transition_levels": [{"charges": "+1/0", "above_valence_band_eV": null, "below_conduction_band_eV": null}], "formation_energy_with_fermi_level_at_valence_band_top_eV": {"+1": -0.23, "0": null, "-1": 2.01, "-2": 3.88}, "formation_energy_with_fermi_level_in_mid_gap_eV": 0.35, "growth_for_these_energies": {"favours_the_defect": "most", "chemical_potentials_from_elements_at_0_K_eV": {"Sn": 0.0, "In": -0.4}, "in_equilibrium_with": ["the phases into which the crystal would decompose, in its place", "elemental Sb", "elemental Sn", "solid InSb from the Materials Project"]}, "unpaired_electrons": {"+1": 0, "0": 1}}, "ground_state": {"method": "r²SCAN+rVV10", "program": "our DFT code", "energy_above_hull_meV_per_atom": 15, "magnetic_order": "none"}, "notes_on_the_results": {"notes": ["Aligned by the mean electrostatic potential, HSE06's valence-band top lies 0.16 eV below r²SCAN+rVV10's, and its conduction-band bottom 0.07 eV above r²SCAN+rVV10's, whose gap is 0.93 eV with the supercell's settings. These values leave out spin–orbit coupling, which narrows the ground state's gap by 0.22 eV. Unless it is said below, a deep level stays put while those edges move, so its depth changes by that edge's shift.", "It isn't known whether the defect can turn negative.", "At a charge of +1, it has 4 Sb at 2.80 to 2.84 Å, where In had 4 Sb at 2.78 to 2.82 Å. At a charge of 0 the defect has the localised electron. 27% of its orbital is on one Sn, with 32% in all on two Sb nearby. The Sn's 4 bonds to Sb, of 2.80 to 2.84 Å, lengthen by between 0.04 and 0.14 Å.", "At a charge of −1 it or the atoms near it can rearrange, but the best such structure that was found misses being stable by 0.01 eV where it comes nearest: it has 3 Sb at 2.85 to 2.90 Å, 1 Al at 3.15 Å and 2 In at 3.33 to 3.36 Å, where In had 4 Sb at 2.78 to 2.82 Å (of which 1 Sb is now 3.95 Å away), and lies 1.8 Å off the site.", "These energies put the crystal 14 meV per atom above its competing phases of other formulas, which is within the functional's error, so it is taken as level with them, which narrows the chemical potentials' range or fixes them.", "These further numbers aren't settled. The distortion that traps the electron costs 0.25 eV, so that its light would peak at 0.82 eV.", "At a charge of 0 the electron is loosely trapped. In our tests such ones came out up to 1.1 eV deeper than in HSE06, so that charge's energy and levels aren't settled.", "These numbers aren't settled, and are only for information. With the Fermi level at the valence-band top, the formation energy came out at 0.84 eV at a charge of 0. A localised carrier's energy is from an orbital of the distorted cell without it, and moves with its band edge from r²SCAN to HSE06. Counted from the valence-band top, the runs put the level (+1/0) at 1.07 eV.", "With the Fermi level at the valence-band top, the formation energy is 5.45 eV at a charge of −3. By these runs that charge is never stable, and in a larger cell the defect may not keep it.", "With the Fermi level less than 0.23 eV above the valence-band top its energy is below zero, so it would form until it had pushed the Fermi level back.", "At a charge of −2, where it isn't stable, the last carriers may be the band's own, which only so small a cell holds near the defect. Only the nearest neighbours are listed, so longer bonds may be left out.", "The remaining notes are on the crystal's structure and ground state.", "The crystal lies 15 meV per atom above another structure of this formula, one from Alexandria in space group I-42d."]}, "run_times": {"this_property": ["Our DFT code, r²SCAN single point, 2 runs (4 atoms): 4 s (108 k-points) and 7 s (338 k-points) on 4 vCPUs (AMD EPYC).", "Our DFT code, r²SCAN single point with band energies, 3 runs (4 atoms, 196 k-points): from 6 s (bands at 3 k-points) to 10 s (bands at 98 k-points) on 4 vCPUs (AMD EPYC), summing to 25 s.", "Our DFT code, HSE06 single point (4 atoms, 108 k-points): 15 s on 16 vCPUs (AMD EPYC).", "Our DFT code, r²SCAN DFPT Γ-point phonons, permittivity and Born charges with their ground state (4 atoms, 196 k-points, 9×9×9 k-mesh for the density and further k-points of its own for the field's response): 57 s on 16 vCPUs (AMD EPYC).", "pydefect, finite-size charge corrections, 28 runs: 2 to 3 s each on 4 vCPUs (Intel Xeon), summing to 59 s.", "Its runs, timed or not, include those on the perfect crystal, and any on an element, but not those behind its hull of competing phases."]}}